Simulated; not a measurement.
{"material": "P-6m2 NbN(10-10) on Fm-3m ZrN(100)", "family": "joints between two conductors", "design": {"substrate": "ZrN", "film": "NbN P-6m2", "fit": 1}, "method": "One abrupt interface between two stoichiometric slabs in vacuum, at 0 K, with the film strained to the substrate. Each crystal was relaxed beforehand in r²SCAN+rVV10 in VASP. The learned potential PET-MAD ranked its faces and endings, and with D3 chose the arrangement, and but for a ferromagnet set the film's thinning and inner displacements and each slab's far face, which DFT holds as they are. r²SCAN+rVV10 in our DFT code (PAW, 480 eV, dipole correction) relaxed up to 6 Å on each side of the interface, and the same atoms of each slab alone, for up to three pairs of endings. The values are those of the pair with the highest work of separation less what its two cuts cost in the potential.", "check_against_measurements": {"summary": "The works were compared with published values for 30 pairs. The 6 pairs of solid elements, whose values rest on estimated surface energies, were 0.27 J/m² off (root mean square), but the 24 of a metal on a carbide, nitride or boride, mostly measured as liquid drops and then raised by 28% (the median by which the solid metals' calculated surface energies exceed their liquids' measured surface tensions), were 1.3 J/m² too high on average, and their differences hardly beat predicting none (1.15 against 1.26 J/m²). The work functions of 41 faces, nearly all of elements, were 0.31 eV off, and 0.11 eV too low on average. Works between other compounds, and the distance, are unchecked. About a fifth of the library was added after this comparison: most of its magnets, ordered alloys and semimetals, every crystal of over 24 atoms, and those with Pr, Nd or a noble gas.", "properties": {"work of separation": {"bar": "missed, with an error in a change of 1.18 J/m², against a bar of 0.45 and 1.44 for predicting no change", "least_change_taken_as_resolved": "1.45 J/m²"}, "contact potential": {"bar": "missed, with an error in a change of 0.41 eV, against a bar of 0.30 and 0.82 for predicting no change", "least_change_taken_as_resolved": "0.45 eV"}}}, "warnings": ["Nothing tests whether the two crystals would react, or whether this interface could be grown. Other faces, endings or oxygen contents can give very different values."], "substrate": {"formula": "ZrN", "space_group": "Fm-3m", "lattice_lengths_A": [4.58, 4.58, 4.58], "face": "(100)", "cells_in_the_ending": 1, "outer_planes_before_relaxing": "ZrN, ZrN at 2.3 Å", "bare_work_function_eV": 2.17}, "film": {"formula": "NbN", "space_group": "P-6m2", "lattice_lengths_A": [2.948, 2.948, 2.873], "face": "(10-10)", "cells_in_the_ending": 1, "outer_planes_before_relaxing": "N, Nb at 0.9 Å, N at 2.6 Å", "bare_work_function_eV": 5.64}, "fit": "5 cells of NbN(10-10) on 4 of ZrN(100), with [2-423] along [011], in 42.0 Å² and 98 atoms; the film is strained by +0.8% and −1.7% in the plane and +0.3% along its normal", "values": {"work_of_separation_J_per_m2": 2.25, "shortest_distance_across_A": 2.24, "contact_potential_eV": 3.48}, "standard_errors": {}, "definitions": {"work_of_separation_J_per_m2": "The energy to part the interface into two relaxed slabs, with the film still strained.", "shortest_distance_across_A": "The shortest distance between an atom of the substrate and one of the film.", "contact_potential_eV": "The film's work function less the substrate's, on the bare faces that join."}, "search": ["the learned potential PET-MAD, with D3's dispersion, relaxed 32 placings, and has a work of separation of 2.41 J/m² for this one", "ZrN ends, before relaxing and in one cell of its face, in ZrN, ZrN at 2.3 Å", "NbN ends, before relaxing and in one cell of its face, in N, Nb at 0.9 Å, N at 2.6 Å"], "other_endings": [], "bonding": "shortest distance across 2.24 Å (N–Zr, the film's atom first); contacts within 1.17 times their covalent radii and 0.7 Å of both atoms' shortest: N–Zr 14.3 per nm² at 2.24–2.67 Å, Nb–Zr 4.8 per nm² at 3.09–3.10 Å", "structure": {"cell_A": [[6.477, 0.0, 0.0], [0.0, 6.477, 0.0], [0.0, 0.0, 38.4]], "symbols": "Zr N Zr N Zr N Zr N Zr N Zr N Zr N Zr N Zr N Zr N Zr N Zr N Zr N Zr N Zr N Zr N Zr N Zr N Zr N Zr N Zr N Zr N Zr N Zr N Nb N Nb N Nb N Nb N Nb N Nb N Nb N Nb N Nb N Nb N Nb N Nb N Nb N Nb N Nb N Nb N Nb N Nb N Nb N Nb N Nb N Nb N Nb N Nb N Nb N", "substrate_atoms": 48, "positions_from_the_learned_potential_A": [[1.62, 1.62, 6.96], [0.0, 3.24, 6.75], [6.48, 6.48, 9.14], [1.62, 1.62, 9.11], [1.62, 1.62, 11.42], [3.24, -0.0, 11.42], [0.0, 0.0, 13.71], [1.62, 1.62, 13.71], [1.61, 1.61, 16.01], [0.01, 0.0, 16.09], [0.2, 0.03, 18.59], [1.67, 1.59, 18.19], [1.62, 4.86, 6.96], [0.0, 0.0, 6.75], [6.48, 3.24, 9.14], [1.62, 4.86, 9.11], [1.62, 4.86, 11.42], [3.24, 3.24, 11.42], [-0.0, 3.24, 13.71], [1.62, 4.86, 13.71], [1.61, 4.85, 16.01], [6.47, 3.23, 16.09], [6.28, 3.22, 18.61], [1.63, 4.83, 18.15], [4.86, 1.62, 6.96], [3.24, 3.24, 6.75], [3.24, 6.48, 9.14], [4.86, 1.62, 9.11], [4.86, 1.62, 11.42], [6.48, 6.48, 11.42], [3.24, -0.0, 13.71], [4.86, 1.62, 13.71], [4.86, 1.63, 16.02], [3.25, 0.0, 16.06], [3.37, 6.46, 18.48], [4.81, 1.65, 18.19], [4.86, 4.86, 6.96], [3.24, 0.0, 6.75], [3.24, 3.24, 9.14], [4.86, 4.86, 9.11], [4.86, 4.86, 11.42], [6.48, 3.24, 11.42], [3.24, 3.24, 13.71], [4.86, 4.86, 13.71], [4.87, 4.86, 16.01], [3.23, 3.23, 16.06], [3.1, 3.24, 18.47], [4.85, 4.88, 18.15], [3.26, 4.86, 31.65], [3.91, 0.33, 30.78], [4.55, 5.51, 29.1], [5.2, 0.97, 28.24], [3.26, 4.86, 26.53], [3.91, 0.33, 25.68], [4.55, 5.5, 23.97], [5.19, 0.97, 23.12], [5.82, 6.14, 21.43], [3.86, 0.28, 20.61], [0.67, 3.57, 31.65], [1.31, 5.51, 30.78], [1.96, 4.21, 29.1], [2.61, 6.15, 28.24], [0.67, 3.56, 26.53], [1.32, 5.51, 25.68], [1.97, 4.21, 23.97], [2.6, 6.16, 23.12], [3.26, 4.86, 21.4], [1.25, 5.59, 20.68], [4.55, 2.27, 31.65], [5.2, 4.21, 30.78], [5.85, 2.92, 29.1], [0.02, 4.86, 28.24], [4.55, 2.27, 26.53], [5.2, 4.21, 25.68], [5.85, 2.91, 23.97], [0.02, 4.86, 23.14], [0.7, 3.57, 21.43], [5.28, 4.13, 20.67], [1.96, 0.98, 31.65], [2.61, 2.92, 30.78], [3.26, 1.62, 29.1], [3.9, 3.56, 28.24], [1.96, 0.97, 26.53], [2.61, 2.92, 25.68], [3.26, 1.62, 23.96], [3.91, 3.56, 23.12], [4.57, 2.26, 21.39], [2.65, 2.96, 20.61], [5.85, 6.16, 31.65], [0.02, 1.62, 30.78], [0.67, 0.32, 29.1], [1.31, 2.27, 28.24], [5.85, 6.15, 26.53], [0.02, 1.62, 25.68], [0.67, 0.33, 23.97], [1.33, 2.26, 23.12], [1.94, 0.98, 21.39], [0.02, 1.62, 20.55]], "relaxed_positions_A": [[1.62, 1.62, 6.96], [0.0, 3.24, 6.75], [6.48, 6.48, 9.14], [1.62, 1.62, 9.11], [1.62, 1.62, 11.42], [3.24, 0.0, 11.42], [0.0, 0.0, 13.71], [1.62, 1.62, 13.71], [1.62, 1.61, 16.0], [0.01, 0.0, 16.11], [0.17, 0.02, 18.45], [1.66, 1.59, 18.2], [1.62, 4.86, 6.96], [0.0, 0.0, 6.75], [6.48, 3.24, 9.14], [1.62, 4.86, 9.11], [1.62, 4.86, 11.42], [3.24, 3.24, 11.42], [0.0, 3.24, 13.71], [1.62, 4.86, 13.71], [1.61, 4.84, 16.0], [6.47, 3.24, 16.11], [6.31, 3.23, 18.48], [1.61, 4.83, 18.15], [4.86, 1.62, 6.96], [3.24, 3.24, 6.75], [3.24, 6.48, 9.14], [4.86, 1.62, 9.11], [4.86, 1.62, 11.42], [6.48, 6.48, 11.42], [3.24, 0.0, 13.71], [4.86, 1.62, 13.71], [4.86, 1.63, 16.0], [3.25, 0.0, 16.06], [3.36, 6.47, 18.45], [4.82, 1.65, 18.2], [4.86, 4.86, 6.96], [3.24, 0.0, 6.75], [3.24, 3.24, 9.14], [4.86, 4.86, 9.11], [4.86, 4.86, 11.42], [6.48, 3.24, 11.42], [3.24, 3.24, 13.71], [4.86, 4.86, 13.71], [4.86, 4.87, 16.01], [3.23, 3.23, 16.06], [3.12, 3.25, 18.44], [4.86, 4.88, 18.15], [3.26, 4.86, 31.64], [3.91, 0.32, 30.78], [4.55, 5.5, 29.1], [5.2, 0.97, 28.23], [3.26, 4.85, 26.53], [3.91, 0.32, 25.67], [4.55, 5.5, 23.97], [5.2, 0.97, 23.1], [5.83, 6.13, 21.42], [3.86, 0.28, 20.62], [0.67, 3.56, 31.64], [1.32, 5.5, 30.78], [1.96, 4.2, 29.1], [2.61, 6.15, 28.23], [0.67, 3.56, 26.53], [1.32, 5.5, 25.67], [1.97, 4.21, 23.97], [2.61, 6.16, 23.11], [3.26, 4.85, 21.4], [1.27, 5.59, 20.7], [4.56, 2.27, 31.64], [5.2, 4.21, 30.78], [5.85, 2.91, 29.1], [0.02, 4.85, 28.23], [4.55, 2.26, 26.53], [5.21, 4.21, 25.67], [5.85, 2.91, 23.96], [0.02, 4.85, 23.12], [0.69, 3.57, 21.42], [5.26, 4.12, 20.69], [1.96, 0.97, 31.64], [2.61, 2.91, 30.78], [3.26, 1.61, 29.1], [3.91, 3.56, 28.23], [1.96, 0.97, 26.53], [2.61, 2.91, 25.67], [3.26, 1.62, 23.96], [3.92, 3.55, 23.1], [4.58, 2.26, 21.38], [2.66, 2.95, 20.62], [5.85, 6.15, 31.64], [0.02, 1.61, 30.78], [0.67, 0.32, 29.1], [1.32, 2.26, 28.23], [5.85, 6.15, 26.53], [0.02, 1.62, 25.67], [0.67, 0.32, 23.96], [1.32, 2.26, 23.1], [1.94, 0.97, 21.39], [0.02, 1.61, 20.59]], "largest_force_eV_per_A": 0.035}, "run_times": ["structure search with the learned potential PET-MAD and D3 (98 atoms): 148 s on 16 vCPUs (AMD EPYC).", "r²SCAN+rVV10 relaxation of a slab in our DFT code, 3 runs (48 to 98 atoms): 54 to 186 s each on 16 vCPUs (AMD EPYC, Intel Xeon).", "r²SCAN+rVV10 single point of a slab in our DFT code, 3 runs (48 to 98 atoms): 37 to 220 s each on 16 vCPUs (AMD EPYC, Intel Xeon)."]}